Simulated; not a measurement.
{"formula": "TeO2", "space_group": "P2_12_12_1", "property": "point defect", "of": {"defect": "C on O's site", "site": ["O", "4a", 0.2252, 0.3572, 0.5397]}, "method": {"name": "r²SCAN supercell at one k-point, searched from several starting structures in PBEsol, corrected for its size, and set against HSE06's band edges", "program": "VASP 6.6.1, with our DFT code for the band edges and the permittivity, and pydefect 0.10.1 for the correction", "known_error": "Twenty-four acceptors' levels were 0.26 eV from measured ones on average, and mostly too deep; formation energies were 0.5 eV off for Schottky and Frenkel pairs, nearly all in halides, and a like calculation of neutral oxygen vacancies was 0.8 eV off."}, "notes": ["The band edges are HSE06's, by our DFT code, 4.2 eV apart. Aligned by the mean electrostatic potential, HSE06's valence-band top lies 0.50 eV below r²SCAN's, and its conduction-band bottom 0.28 eV above r²SCAN's, whose gap is 3.46 eV with the supercell's settings. These values leave out spin–orbit coupling, which narrows the ground state's gap by 0.13 eV. Unless it is said below, a deep level stays put while those edges move, so its depth changes by that edge's shift.", "The remaining notes are on the crystal's structure and ground state.", "The gap in r²SCAN is typically 20 to 30% too narrow, by our tests.", "With spin–orbit coupling a gap in r²SCAN is usually too narrow, so it needn't be nearer the real one than the gap without."], "caution": "Some of these results are doubtful; see the notes after them.", "structure": {"cell": {"a": 4.433, "b": 4.882, "c": 8.785}, "sites": [["Te", "4a", 0.1184, 0.0321, 0.3975], ["O", "4a", 0.1712, 0.2464, 0.2246], ["O", "4a", 0.2252, 0.3572, 0.5397]], "relaxed_in": "r²SCAN", "starting_structure": "a measured one from the Crystallography Open Database"}, "values": {"stable_charges": null, "transition_levels": null, "formation_energy_with_fermi_level_at_valence_band_top_eV": null, "formation_energy_with_fermi_level_in_mid_gap_eV": null}, "ground_state": {"method": "r²SCAN", "program": "our DFT code", "energy_above_hull_meV_per_atom": 0, "magnetic_order": "none"}, "notes_on_the_results": {"notes": ["Charges from +4 to −2 were calculated, in a supercell of 48 atoms whose images lie 9.8 Å apart. There, at one mean-value k-point, away from Γ, VASP relaxed 23 defect structures with PBEsol, and then, with r²SCAN, the best at each charge that the defect held. A relaxation stops, often at its first step in the second functional, once it is predicted to gain under 4 meV more in the first or 8 meV in the second, and that gain is counted. One that runs out of steps may have up to 50 meV left. The size correction (after Kumagai and Oba) uses a static permittivity of 11 to 22 by axis. Of two sites it is on the one that is lowest at a charge of −2, by 0.70 eV in PBEsol. Its other charges were started only there, and on another site its levels may differ.", "The defect's levels aren't settled, since at a charge of +4 the whole cell rearranged. Started from the same rearrangement, the perfect supercell gains nothing that matters in PBEsol, so the rearrangement is the defect's own, and reaches too far for this cell.", "The study goes on without counting those runs of the defect, so none of the numbers below is settled. As the Fermi level rises through the gap, the defect's charge goes from +4 to +3, then +2, then −2. (+4/+3) lies 1.33 eV above the valence-band top and 2.91 eV below the conduction-band bottom. (+3/+2) lies 1.74 eV above the valence-band top and 2.51 eV below the conduction-band bottom. (+2/−2) lies 2.37 eV above the valence-band top and 1.87 eV below the conduction-band bottom. It takes more than one electron at once (negative U), and there the charge +1 lies 0.33 eV higher, 0 lies 0.24 eV higher and −1 lies 0.21 eV higher.", "At a charge of −2, it has 3 Te at 1.99 to 2.16 Å, where O had 2 Te at 1.91 to 2.07 Å. At a charge of +2, it has 1 O at 1.18 Å, where O had 2 Te at 1.91 to 2.07 Å, and lies 1.9 Å off the site, and 2 O atoms have moved 1.3 to 1.6 Å off their sites. At a charge of +3, with one unpaired electron and 43% of the atoms' spin on one Te, it has 1 O at 1.17 Å, where O had 2 Te at 1.91 to 2.07 Å, and lies 2.1 Å off the site, and one Te atom has moved 1.4 Å away from the defect's site. At a charge of +4, it has 1 O at 1.15 Å, where O had 2 Te at 1.91 to 2.07 Å, and lies 2.2 Å off the site, and one Te atom has moved 1.3 Å away from the defect's site.", "Formation energy, not settled: 4.91 eV with the Fermi level in mid-gap (−2.41 eV at the valence-band top and 1.66 eV at the conduction-band bottom), under the conditions of growth that favour the defect most, with chemical potentials, counted from the elements at 0 K, of −0.92 eV for C and −1.59 eV for O, in equilibrium with elemental Te and solid CO₂ from the Materials Project. Where the energy is below zero, the defect would form until it had moved the Fermi level.", "At a charge of −2 the defect can capture a hole from the valence-band top, which frees 2.16 eV. Its luminescence isn't settled, since its levels aren't, so these numbers are only for information. The atoms then move, by 3.4 amu^½ Å in mass-weighted distance, and give 0.77 eV to phonons, so the emission peaks at 1.39 eV. Of that relaxation, 0.27 eV is the correction for the cell's size, mostly for the ions' polarisation beyond it. The motion and its forces are only those within the cell. By the forces that set off that motion, the phonons' mean energy is 45 meV, and so the Huang–Rhys factor is 17. That makes the band 0.44 eV wide at half its height in the cold, and 0.52 eV at 300 K. The two states' parabolas cross 0.63 eV up, which is the classical barrier to capture without light. Any error in HSE06's gap passes into these energies. This capture is at the level (−1/−2), 2.16 eV above the valence-band top and 2.08 eV below the conduction-band bottom. That isn't among the levels above, since the state at a charge of −1 misses being stable by 0.21 eV where it comes nearest. In that state, with one unpaired electron and 69% of the atoms' spin on one C, it has 3 Te at 2.06 to 2.33 Å, where O had 2 Te at 1.91 to 2.07 Å.", "At a charge of +4 at least one starting structure didn't settle, or rearranged the whole cell, and is left out.", "These further numbers aren't settled. Another state at a charge of +4 isn't counted, since the whole cell rearranged. If it is counted, then by r²SCAN's own states, at +4, +3, +2, +1, 0, −1 and −2, (+4/+2) lies 1.74 eV above the valence-band top.", "No charge more positive than +4 was calculated, though it may reach one, so a level may be missing, and the formation energy too high. At a charge of +3 and +4 it has moved so far that it is really an interstitial beside a vacancy. Only the nearest neighbours are listed, so longer bonds may be left out."]}, "run_times": {"this_property": ["Our DFT code, r²SCAN single point (12 atoms, 48 k-points): 8 s on 4 vCPUs (AMD EPYC).", "Our DFT code, HSE06 single point with band energies (12 atoms, 32 k-points, bands at 4 k-points): 43 s on 16 vCPUs (AMD EPYC).", "Our DFT code, r²SCAN single point with band energies (12 atoms, 108 k-points, bands at 4 k-points): 9 s on 4 vCPUs (AMD EPYC).", "Our DFT code, r²SCAN DFPT Γ-point phonons, permittivity and Born charges with their ground state (12 atoms, 48 k-points, further k-points of its own for the field's response): 21 s on 16 vCPUs (AMD EPYC).", "pydefect, finite-size charge corrections, 28 runs: 2 to 4 s each on 4 vCPUs, summing to 61 s.", "Its runs, timed or not, include those on the perfect crystal, and any on an element, but not those behind its hull of competing phases."]}}